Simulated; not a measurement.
{"formula": "Ba7Sc6Al2O19", "space_group": "P6_3/mmc", "property": "infrared spectrum", "method": {"name": "r²SCAN, from the harmonic vibrations at Γ and the Born charges", "program": "dft", "known_error": "In our tests of r²SCAN on 200 measured infrared and Raman lines of 41 crystals, half of the frequencies were within 1.6% and nine in ten within 7%, soft ones worst, but no intensity was compared with a measurement."}, "notes": ["By symmetry, the optical modes are 13A1g + 16E1g + 18E2g, seen in Raman spectra alone; 14A2u + 17E1u, seen in infrared spectra alone; and 3A1u + 3A2g + 15B1g + 3B1u + 3B2g + 13B2u + 16E2u, seen in neither.", "Only a few kinds of bond are examined in naming a mode's motion, so it may also stretch others.", "The lines are at their harmonic, transverse frequencies, and a negative one is imaginary. Stability away from Γ wasn't calculated. Intensities are areas, averaged over directions and for a mole of the formula as it's written. A relative one has the largest as 100, and is null where symmetry forbids the line. Brackets give the direction of the field that is absorbed. Only the main shares of the kinetic energy are given.", "The remaining notes are on the crystal's structure and ground state.", "The gap in r²SCAN is typically 20 to 30% too narrow, by our tests."], "structure": {"cell": {"a": 5.797, "c": 35.323}, "sites": [["Ba", "2b", 0, 0, 0.25], ["Ba", "4e", 0, 0, 0.0535], ["Ba", "4f", "1/3", "2/3", 0.107], ["Ba", "4f", "1/3", "2/3", 0.6723], ["Sc", "4e", 0, 0, 0.1483], ["Sc", "4f", "1/3", "2/3", 0.0052], ["Sc", "4f", "1/3", "2/3", 0.5787], ["Al", "4f", "1/3", "2/3", 0.2011], ["O", "2c", "1/3", "2/3", 0.25], ["O", "12k", 0.166, 0.332, 0.6123], ["O", "12k", 0.1684, 0.3368, 0.1848], ["O", "12k", 0.4952, 0.9904, 0.5381]], "relaxed_in": "r²SCAN", "starting_structure": "a calculated one from the Materials Project"}, "values": {"infrared_active_lines": 31, "strongest_line_cm-1": null, "as_calculated_for_the_unstable_structure": {"strongest_line_cm-1": 306, "its_intensity_km_per_mol": 5643, "total_intensity_km_per_mol": 30359, "highest_polar_longitudinal_frequency_cm-1": 1011, "lines": [{"frequency_cm-1": -80, "symmetry": "E1u (⊥ c)", "relative_intensity": 0, "raman_active": false, "kinetic_energy": "O 83%, Ba 16%", "motion": "bends Al₂O₇ groups"}, {"frequency_cm-1": -79, "symmetry": "E2g", "relative_intensity": null, "raman_active": true, "kinetic_energy": "O 82%, Ba 17%", "motion": "bends Al₂O₇ groups"}, {"frequency_cm-1": -57, "symmetry": "A2g", "relative_intensity": null, "raman_active": false, "kinetic_energy": "O 100%"}, {"frequency_cm-1": -57, "symmetry": "B2g", "relative_intensity": null, "raman_active": false, "kinetic_energy": "O 100%"}, {"frequency_cm-1": 26, "symmetry": "E2u", "relative_intensity": null, "raman_active": false, "kinetic_energy": "Ba 59%, Sc 20%, O 19%"}, {"frequency_cm-1": 27, "symmetry": "E2g", "relative_intensity": null, "raman_active": true, "kinetic_energy": "Ba 68%, O 16%"}, {"frequency_cm-1": 40, "symmetry": "E1g", "relative_intensity": null, "raman_active": true, "kinetic_energy": "Ba 68%, O 16%"}, {"frequency_cm-1": 58, "symmetry": "B2u", "relative_intensity": null, "raman_active": false, "kinetic_energy": "Ba 69%, Sc 16%, O 15%"}, {"frequency_cm-1": 68, "symmetry": "B1g", "relative_intensity": null, "raman_active": false, "kinetic_energy": "Ba 76%"}, {"frequency_cm-1": 72, "symmetry": "E2u", "relative_intensity": null, "raman_active": false, "kinetic_energy": "Ba 57%, O 29%"}, {"frequency_cm-1": 74, "symmetry": "E1u (⊥ c)", "relative_intensity": 0, "raman_active": false, "kinetic_energy": "Ba 70%, O 19%"}, {"frequency_cm-1": 74, "symmetry": "E1g", "relative_intensity": null, "raman_active": true, "kinetic_energy": "Ba 64%, O 27%"}, {"frequency_cm-1": 76, "symmetry": "B1u", "relative_intensity": null, "raman_active": false, "kinetic_energy": "O 100%", "motion": "turns Al₂O₇ groups"}, {"frequency_cm-1": 78, "symmetry": "A1u", "relative_intensity": null, "raman_active": false, "kinetic_energy": "O 100%", "motion": "bends Al₂O₇ groups"}, {"frequency_cm-1": 79, "symmetry": "E2g", "relative_intensity": null, "raman_active": true, "kinetic_energy": "Ba 81%"}, {"frequency_cm-1": 87, "symmetry": "E1u (⊥ c)", "relative_intensity": 0, "raman_active": false, "kinetic_energy": "Ba 86%"}, {"frequency_cm-1": 87, "symmetry": "E2g", "relative_intensity": null, "raman_active": true, "kinetic_energy": "Ba 87%"}, {"frequency_cm-1": 88, "symmetry": "A1g", "relative_intensity": null, "raman_active": true, "kinetic_energy": "Ba 97%"}, {"frequency_cm-1": 89, "symmetry": "A2g", "relative_intensity": null, "raman_active": false, "kinetic_energy": "O 100%", "motion": "turns Al₂O₇ groups"}, {"frequency_cm-1": 91, "symmetry": "B2g", "relative_intensity": null, "raman_active": false, "kinetic_energy": "O 100%", "motion": "bends Al₂O₇ groups"}, {"frequency_cm-1": 91, "symmetry": "A2u (∥ c)", "relative_intensity": 6, "raman_active": false, "kinetic_energy": "Ba 90%"}, {"frequency_cm-1": 91, "symmetry": "B1g", "relative_intensity": null, "raman_active": false, "kinetic_energy": "Ba 92%"}, {"frequency_cm-1": 96, "symmetry": "E2u", "relative_intensity": null, "raman_active": false, "kinetic_energy": "Ba 57%, O 30%"}, {"frequency_cm-1": 98, "symmetry": "B2u", "relative_intensity": null, "raman_active": false, "kinetic_energy": "Ba 95%"}, {"frequency_cm-1": 99, "symmetry": "A2u (∥ c)", "relative_intensity": 9, "raman_active": false, "kinetic_energy": "Ba 92%"}, {"frequency_cm-1": 102, "symmetry": "E1u (⊥ c)", "relative_intensity": 20, "raman_active": false, "kinetic_energy": "Ba 71%, O 17%"}, {"frequency_cm-1": 105, "symmetry": "A1g", "relative_intensity": null, "raman_active": true, "kinetic_energy": "Ba 89%"}, {"frequency_cm-1": 105, "symmetry": "E1g", "relative_intensity": null, "raman_active": true, "kinetic_energy": "Ba 83%"}, {"frequency_cm-1": 108, "symmetry": "E2g", "relative_intensity": null, "raman_active": true, "kinetic_energy": "Ba 97%"}, {"frequency_cm-1": 113, "symmetry": "E1g", "relative_intensity": null, "raman_active": true, "kinetic_energy": "Ba 63%, O 33%"}, {"frequency_cm-1": 113, "symmetry": "E2u", "relative_intensity": null, "raman_active": false, "kinetic_energy": "Ba 71%, O 26%"}, {"frequency_cm-1": 115, "symmetry": "A2u (∥ c)", "relative_intensity": 0, "raman_active": false, "kinetic_energy": "Ba 97%"}, {"frequency_cm-1": 116, "symmetry": "B2u", "relative_intensity": null, "raman_active": false, "kinetic_energy": "Ba 97%"}, {"frequency_cm-1": 117, "symmetry": "B1g", "relative_intensity": null, "raman_active": false, "kinetic_energy": "Ba 96%"}, {"frequency_cm-1": 118, "symmetry": "E1u (⊥ c)", "relative_intensity": 19, "raman_active": false, "kinetic_energy": "Ba 59%, O 26%"}, {"frequency_cm-1": 121, "symmetry": "E2u", "relative_intensity": null, "raman_active": false, "kinetic_energy": "O 40%, Ba 38%, Sc 20%"}, {"frequency_cm-1": 127, "symmetry": "E2g", "relative_intensity": null, "raman_active": true, "kinetic_energy": "O 48%, Ba 35%"}, {"frequency_cm-1": 131, "symmetry": "A1g", "relative_intensity": null, "raman_active": true, "kinetic_energy": "Ba 94%"}, {"frequency_cm-1": 133, "symmetry": "E1u (⊥ c)", "relative_intensity": 11, "raman_active": false, "kinetic_energy": "O 54%, Ba 25%", "motion": "shifts Al₂O₇ groups"}, {"frequency_cm-1": 134, "symmetry": "B1g", "relative_intensity": null, "raman_active": false, "kinetic_energy": "Ba 97%"}, {"frequency_cm-1": 134, "symmetry": "B1u", "relative_intensity": null, "raman_active": false, "kinetic_energy": "O 100%"}, {"frequency_cm-1": 135, "symmetry": "A1u", "relative_intensity": null, "raman_active": false, "kinetic_energy": "O 100%"}, {"frequency_cm-1": 149, "symmetry": "E1g", "relative_intensity": null, "raman_active": true, "kinetic_energy": "O 70%, Sc 17%"}, {"frequency_cm-1": 155, "symmetry": "A2u (∥ c)", "relative_intensity": 13, "raman_active": false, "kinetic_energy": "Ba 49%, O 29%"}, {"frequency_cm-1": 157, "symmetry": "E2g", "relative_intensity": null, "raman_active": true, "kinetic_energy": "O 78%"}, {"frequency_cm-1": 162, "symmetry": "A2g", "relative_intensity": null, "raman_active": false, "kinetic_energy": "O 100%"}, {"frequency_cm-1": 162, "symmetry": "B2g", "relative_intensity": null, "raman_active": false, "kinetic_energy": "O 100%"}, {"frequency_cm-1": 165, "symmetry": "E2u", "relative_intensity": null, "raman_active": false, "kinetic_energy": "O 72%, Sc 15%"}, {"frequency_cm-1": 169, "symmetry": "B1u", "relative_intensity": null, "raman_active": false, "kinetic_energy": "O 100%"}, {"frequency_cm-1": 169, "symmetry": "A1u", "relative_intensity": null, "raman_active": false, "kinetic_energy": "O 100%"}, {"frequency_cm-1": 173, "symmetry": "B2u", "relative_intensity": null, "raman_active": false, "kinetic_energy": "Sc 50%, Ba 31%, O 19%"}, {"frequency_cm-1": 177, "symmetry": "E1u (⊥ c)", "relative_intensity": 11, "raman_active": false, "kinetic_energy": "O 81%"}, {"frequency_cm-1": 185, "symmetry": "E1g", "relative_intensity": null, "raman_active": true, "kinetic_energy": "O 85%"}, {"frequency_cm-1": 191, "symmetry": "A2u (∥ c)", "relative_intensity": 7, "raman_active": false, "kinetic_energy": "Sc 45%, O 38%, Al 16%"}, {"frequency_cm-1": 192, "symmetry": "E2g", "relative_intensity": null, "raman_active": true, "kinetic_energy": "O 85%"}, {"frequency_cm-1": 200, "symmetry": "B1g", "relative_intensity": null, "raman_active": false, "kinetic_energy": "Sc 30%, Ba 26%, O 23%"}, {"frequency_cm-1": 222, "symmetry": "A1g", "relative_intensity": null, "raman_active": true, "kinetic_energy": "Sc 76%"}, {"frequency_cm-1": 230, "symmetry": "E2u", "relative_intensity": null, "raman_active": false, "kinetic_energy": "O 58%, Sc 42%", "motion": "stretches Sc–O"}, {"frequency_cm-1": 231, "symmetry": "E1u (⊥ c)", "relative_intensity": 0, "raman_active": false, "kinetic_energy": "O 57%, Sc 42%", "motion": "stretches Sc–O"}, {"frequency_cm-1": 238, "symmetry": "B1g", "relative_intensity": null, "raman_active": false, "kinetic_energy": "Sc 86%", "motion": "stretches Sc–O"}, {"frequency_cm-1": 250, "symmetry": "A1g", "relative_intensity": null, "raman_active": true, "kinetic_energy": "Sc 82%"}, {"frequency_cm-1": 255, "symmetry": "B2u", "relative_intensity": null, "raman_active": false, "kinetic_energy": "Sc 60%, O 34%"}, {"frequency_cm-1": 279, "symmetry": "E1g", "relative_intensity": null, "raman_active": true, "kinetic_energy": "O 89%", "motion": "bends Al₂O₇ groups"}, {"frequency_cm-1": 279, "symmetry": "E2u", "relative_intensity": null, "raman_active": false, "kinetic_energy": "O 94%", "motion": "bends Al₂O₇ groups"}, {"frequency_cm-1": 282, "symmetry": "E1g", "relative_intensity": null, "raman_active": true, "kinetic_energy": "Sc 62%, O 36%"}, {"frequency_cm-1": 282, "symmetry": "E2g", "relative_intensity": null, "raman_active": true, "kinetic_energy": "Sc 63%, O 35%"}, {"frequency_cm-1": 287, "symmetry": "B1g", "relative_intensity": null, "raman_active": false, "kinetic_energy": "Sc 55%, O 27%, Al 16%"}, {"frequency_cm-1": 288, "symmetry": "E1u (⊥ c)", "relative_intensity": 16, "raman_active": false, "kinetic_energy": "O 90%"}, {"frequency_cm-1": 290, "symmetry": "E2g", "relative_intensity": null, "raman_active": true, "kinetic_energy": "O 91%", "motion": "bends Al₂O₇ groups"}, {"frequency_cm-1": 299, "symmetry": "A2u (∥ c)", "relative_intensity": 19, "raman_active": false, "kinetic_energy": "Sc 67%, O 28%"}, {"frequency_cm-1": 303, "symmetry": "E2u", "relative_intensity": null, "raman_active": false, "kinetic_energy": "O 55%, Sc 43%"}, {"frequency_cm-1": 306, "symmetry": "E1u (⊥ c)", "relative_intensity": 100, "raman_active": false, "kinetic_energy": "O 60%, Sc 39%"}, {"frequency_cm-1": 319, "symmetry": "E2u", "relative_intensity": null, "raman_active": false, "kinetic_energy": "O 49%, Sc 49%"}, {"frequency_cm-1": 321, "symmetry": "E1u (⊥ c)", "relative_intensity": 22, "raman_active": false, "kinetic_energy": "Sc 54%, O 44%"}, {"frequency_cm-1": 321, "symmetry": "E1g", "relative_intensity": null, "raman_active": true, "kinetic_energy": "Sc 70%, O 27%"}, {"frequency_cm-1": 322, "symmetry": "E2g", "relative_intensity": null, "raman_active": true, "kinetic_energy": "Sc 72%, O 25%"}, {"frequency_cm-1": 327, "symmetry": "A1g", "relative_intensity": null, "raman_active": true, "kinetic_energy": "Sc 61%, O 35%"}, {"frequency_cm-1": 330, "symmetry": "E1g", "relative_intensity": null, "raman_active": true, "kinetic_energy": "O 86%"}, {"frequency_cm-1": 334, "symmetry": "E2g", "relative_intensity": null, "raman_active": true, "kinetic_energy": "O 89%"}, {"frequency_cm-1": 346, "symmetry": "E2u", "relative_intensity": null, "raman_active": false, "kinetic_energy": "O 50%, Sc 48%"}, {"frequency_cm-1": 347, "symmetry": "E1u (⊥ c)", "relative_intensity": 13, "raman_active": false, "kinetic_energy": "O 55%, Sc 44%"}, {"frequency_cm-1": 362, "symmetry": "B2u", "relative_intensity": null, "raman_active": false, "kinetic_energy": "O 53%, Sc 43%"}, {"frequency_cm-1": 363, "symmetry": "E2u", "relative_intensity": null, "raman_active": false, "kinetic_energy": "O 79%, Sc 20%"}, {"frequency_cm-1": 363, "symmetry": "E1u (⊥ c)", "relative_intensity": 10, "raman_active": false, "kinetic_energy": "O 80%, Sc 19%"}, {"frequency_cm-1": 364, "symmetry": "B1g", "relative_intensity": null, "raman_active": false, "kinetic_energy": "Sc 74%"}, {"frequency_cm-1": 365, "symmetry": "E1g", "relative_intensity": null, "raman_active": true, "kinetic_energy": "Sc 66%, O 33%", "motion": "stretches Sc–O"}, {"frequency_cm-1": 365, "symmetry": "E2g", "relative_intensity": null, "raman_active": true, "kinetic_energy": "Sc 65%, O 34%", "motion": "stretches Sc–O"}, {"frequency_cm-1": 367, "symmetry": "A2u (∥ c)", "relative_intensity": 61, "raman_active": false, "kinetic_energy": "O 51%, Al 38%", "motion": "bends Al₂O₇ groups"}, {"frequency_cm-1": 378, "symmetry": "E1g", "relative_intensity": null, "raman_active": true, "kinetic_energy": "O 79%, Sc 20%"}, {"frequency_cm-1": 378, "symmetry": "E2g", "relative_intensity": null, "raman_active": true, "kinetic_energy": "O 80%, Sc 20%"}, {"frequency_cm-1": 395, "symmetry": "A2u (∥ c)", "relative_intensity": 8, "raman_active": false, "kinetic_energy": "Sc 83%", "motion": "stretches Sc–O"}, {"frequency_cm-1": 408, "symmetry": "A1g", "relative_intensity": null, "raman_active": true, "kinetic_energy": "O 60%, Sc 32%"}, {"frequency_cm-1": 421, "symmetry": "B2u", "relative_intensity": null, "raman_active": false, "kinetic_energy": "Sc 59%, O 34%"}, {"frequency_cm-1": 422, "symmetry": "E2u", "relative_intensity": null, "raman_active": false, "kinetic_energy": "O 48%, Al 44%", "motion": "bends Al₂O₇ groups"}, {"frequency_cm-1": 422, "symmetry": "E1g", "relative_intensity": null, "raman_active": true, "kinetic_energy": "O 48%, Al 44%", "motion": "bends Al₂O₇ groups"}, {"frequency_cm-1": 441, "symmetry": "E1u (⊥ c)", "relative_intensity": 49, "raman_active": false, "kinetic_energy": "O 91%", "motion": "stretches Sc–O"}, {"frequency_cm-1": 441, "symmetry": "E2u", "relative_intensity": null, "raman_active": false, "kinetic_energy": "O 92%", "motion": "stretches Sc–O"}, {"frequency_cm-1": 443, "symmetry": "E2g", "relative_intensity": null, "raman_active": true, "kinetic_energy": "O 54%, Al 40%", "motion": "bends Al₂O₇ groups"}, {"frequency_cm-1": 443, "symmetry": "E1u (⊥ c)", "relative_intensity": 0, "raman_active": false, "kinetic_energy": "O 55%, Al 39%", "motion": "bends Al₂O₇ groups"}, {"frequency_cm-1": 444, "symmetry": "B1g", "relative_intensity": null, "raman_active": false, "kinetic_energy": "O 86%", "motion": "bends Al₂O₇ groups"}, {"frequency_cm-1": 462, "symmetry": "A2u (∥ c)", "relative_intensity": 4, "raman_active": false, "kinetic_energy": "O 79%"}, {"frequency_cm-1": 463, "symmetry": "A1g", "relative_intensity": null, "raman_active": true, "kinetic_energy": "O 91%", "motion": "stretches Sc–O"}, {"frequency_cm-1": 467, "symmetry": "B1g", "relative_intensity": null, "raman_active": false, "kinetic_energy": "O 89%", "motion": "stretches Sc–O"}, {"frequency_cm-1": 482, "symmetry": "E1g", "relative_intensity": null, "raman_active": true, "kinetic_energy": "O 96%", "motion": "stretches Sc–O"}, {"frequency_cm-1": 482, "symmetry": "E2g", "relative_intensity": null, "raman_active": true, "kinetic_energy": "O 96%", "motion": "stretches Sc–O"}, {"frequency_cm-1": 484, "symmetry": "E2u", "relative_intensity": null, "raman_active": false, "kinetic_energy": "O 96%", "motion": "stretches Sc–O"}, {"frequency_cm-1": 484, "symmetry": "E1u (⊥ c)", "relative_intensity": 32, "raman_active": false, "kinetic_energy": "O 96%", "motion": "stretches Sc–O"}, {"frequency_cm-1": 486, "symmetry": "A1g", "relative_intensity": null, "raman_active": true, "kinetic_energy": "O 86%"}, {"frequency_cm-1": 486, "symmetry": "B1g", "relative_intensity": null, "raman_active": false, "kinetic_energy": "O 86%"}, {"frequency_cm-1": 488, "symmetry": "B2u", "relative_intensity": null, "raman_active": false, "kinetic_energy": "O 79%, Sc 19%"}, {"frequency_cm-1": 494, "symmetry": "E1g", "relative_intensity": null, "raman_active": true, "kinetic_energy": "O 96%", "motion": "stretches Sc–O"}, {"frequency_cm-1": 494, "symmetry": "E2g", "relative_intensity": null, "raman_active": true, "kinetic_energy": "O 96%", "motion": "stretches Sc–O"}, {"frequency_cm-1": 518, "symmetry": "A2u (∥ c)", "relative_intensity": 5, "raman_active": false, "kinetic_energy": "O 72%, Sc 28%", "motion": "stretches Sc–O"}, {"frequency_cm-1": 534, "symmetry": "B2u", "relative_intensity": null, "raman_active": false, "kinetic_energy": "O 79%, Sc 21%", "motion": "stretches Sc–O"}, {"frequency_cm-1": 564, "symmetry": "A1g", "relative_intensity": null, "raman_active": true, "kinetic_energy": "Al 67%, O 32%", "motion": "stretches Al–O symmetrically"}, {"frequency_cm-1": 564, "symmetry": "B2u", "relative_intensity": null, "raman_active": false, "kinetic_energy": "Al 67%, O 32%", "motion": "stretches Al–O symmetrically"}, {"frequency_cm-1": 611, "symmetry": "A2u (∥ c)", "relative_intensity": 29, "raman_active": false, "kinetic_energy": "O 95%", "motion": "stretches Sc–O"}, {"frequency_cm-1": 637, "symmetry": "B1g", "relative_intensity": null, "raman_active": false, "kinetic_energy": "O 91%", "motion": "stretches Sc–O"}, {"frequency_cm-1": 637, "symmetry": "A1g", "relative_intensity": null, "raman_active": true, "kinetic_energy": "O 91%", "motion": "stretches Sc–O"}, {"frequency_cm-1": 673, "symmetry": "B2u", "relative_intensity": null, "raman_active": false, "kinetic_energy": "O 82%, Sc 17%", "motion": "stretches Sc–O"}, {"frequency_cm-1": 697, "symmetry": "B1g", "relative_intensity": null, "raman_active": false, "kinetic_energy": "O 91%", "motion": "stretches Sc–O"}, {"frequency_cm-1": 698, "symmetry": "A1g", "relative_intensity": null, "raman_active": true, "kinetic_energy": "O 91%", "motion": "stretches Sc–O"}, {"frequency_cm-1": 706, "symmetry": "A2u (∥ c)", "relative_intensity": 0, "raman_active": false, "kinetic_energy": "O 90%", "motion": "stretches Sc–O"}, {"frequency_cm-1": 708, "symmetry": "B2u", "relative_intensity": null, "raman_active": false, "kinetic_energy": "O 91%", "motion": "stretches Sc–O"}, {"frequency_cm-1": 746, "symmetry": "E2u", "relative_intensity": null, "raman_active": false, "kinetic_energy": "O 63%, Al 37%", "motion": "stretches Al–O antisymmetrically"}, {"frequency_cm-1": 746, "symmetry": "E1g", "relative_intensity": null, "raman_active": true, "kinetic_energy": "O 63%, Al 37%", "motion": "stretches Al–O antisymmetrically"}, {"frequency_cm-1": 746, "symmetry": "E1u (⊥ c)", "relative_intensity": 53, "raman_active": false, "kinetic_energy": "O 63%, Al 37%", "motion": "stretches Al–O antisymmetrically"}, {"frequency_cm-1": 746, "symmetry": "E2g", "relative_intensity": null, "raman_active": true, "kinetic_energy": "O 63%, Al 37%", "motion": "stretches Al–O antisymmetrically"}, {"frequency_cm-1": 789, "symmetry": "A2u (∥ c)", "relative_intensity": 3, "raman_active": false, "kinetic_energy": "O 94%", "motion": "stretches Al–O symmetrically"}, {"frequency_cm-1": 794, "symmetry": "B1g", "relative_intensity": null, "raman_active": false, "kinetic_energy": "O 94%", "motion": "stretches Al–O symmetrically"}, {"frequency_cm-1": 820, "symmetry": "B2u", "relative_intensity": null, "raman_active": false, "kinetic_energy": "O 81%, Al 18%", "motion": "stretches Al–O symmetrically"}, {"frequency_cm-1": 820, "symmetry": "A1g", "relative_intensity": null, "raman_active": true, "kinetic_energy": "O 81%, Al 18%", "motion": "stretches Al–O symmetrically"}, {"frequency_cm-1": 997, "symmetry": "A2u (∥ c)", "relative_intensity": 15, "raman_active": false, "kinetic_energy": "O 79%, Al 21%", "motion": "stretches Al–O antisymmetrically"}, {"frequency_cm-1": 1011, "symmetry": "B1g", "relative_intensity": null, "raman_active": false, "kinetic_energy": "O 78%, Al 22%", "motion": "stretches Al–O antisymmetrically"}]}}, "ground_state": {"method": "r²SCAN", "program": "dft", "energy_above_hull_meV_per_atom": 0, "magnetic_order": "none"}, "notes_on_the_results": {"notes": ["No line or strength counts as a value, since the structure is unstable.", "The Born charges, as means over directions and each element's atoms, are 2.69 for Ba, 3.72 for Sc, 2.69 for Al and −2.45 for O. A line's dipole needn't follow from the mean Born charges, since their principal values run from 2.11 to 4.65 for Ba and from −3.57 to −1.53 for O.", "An imaginary frequency means that in r²SCAN the crystal would distort along that vibration. Moving the atoms along the vibration at 80i cm⁻¹ would lower the space group to Ama2 or Amm2, or further, depending on how its components are combined."]}, "run_times": {"this_property": ["r²SCAN DFPT Γ-point phonons, permittivity and Born charges with their ground state (68 atoms, 25 k-points, further k-points of its own for the field's response): 7.8 min on 16 vCPUs (Intel Xeon)."]}}